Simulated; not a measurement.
{"formula": "AgPb2MnCl8", "space_group": "P2/m", "property": "orbital make-up of the electronic states", "method": {"name": "r²SCAN+U+rVV10 (U = 1.7 eV on Mn), with Löwdin's projections of the states", "program": "our DFT code", "known_error": "In our tests on eleven compounds of Cr to Ni, VASP's U, which acts on other orbitals than our DFT code's, gave the d states 1 to 9 points more of the valence edge, in one made the lowest empty state another band's, and moved the d states' centre up by up to 0.4 eV and the anion's p down by up to 0.6 in the five where those were compared, while another choice of orbitals often changes a share by 10 to 60% of itself."}, "notes": ["Our DFT code projects the states on free atoms' orbitals, made orthogonal by Löwdin's method, and our own script averages over energy, so counts and shares are approximate.", "A shell's centre is the mean energy of the middle 80% of its filled states, over all its element's atoms, and its marks are the means around their 10% and 90% points. Its count includes its share of the bonds, so a formally empty shell has one too.", "Energies are from the Fermi level, and states are counted down to −12 eV, or −17 for Pb 6s, Pb 6p and Cl 3p. A shell may have gaps between its marks, so its centre is a mean and needn't be a level. Weight in a distant band can pull a mark far out, and the centre too.", "The U lowers the filled states of the shell that it acts on and raises the empty ones, so these figures depend on its size.", "Densities of states are of both spins, and are converged to about 5%, except beside narrow peaks and in dips. Those at the Fermi level are averaged over about 0.1 eV, so beside a steep edge they take in its tail.", "The rest of the states lies in shells that aren't named, such as most elements' outer s, or in no orbital, as between the atoms. Most metals' empty p shells aren't projected on, so their neighbours' counts and shares take in part of that weight.", "These states are calculated without spin–orbit coupling, which would split Pb 6p.", "The remaining notes are on the crystal's structure and ground state.", "r²SCAN+U+rVV10 can choose the wrong magnetic order, or give one to a crystal that really has none."], "caution": "The crystal's structure or ground state is in some doubt; see the notes after the results.", "structure": {"cell": {"a": 6.123, "b": 8.134, "c": 6.433, "beta": 90.2}, "sites": [["Ag", "1a", 0, 0, 0], ["Pb", "2l", 0.5, 0.2497, 0.5], ["Mn", "1b", 0, 0.5, 0], ["Cl", "2m", 0.2327, 0, 0.6858], ["Cl", "2n", 0.2367, 0.5, 0.6699], ["Cl", "4o", 0.2262, 0.2738, 0.1451]], "relaxed_in": "r²SCAN+U+rVV10 (U = 1.7 eV on Mn)", "starting_structure": "a calculated one from the Alexandria database"}, "values": {"filled_shells": {"Ag 4d": {"electrons_per_atom": 9.7, "centre_eV": -2.62, "lower_mark_eV": -4.0, "upper_mark_eV": -0.9}, "Pb 6s": {"electrons_per_atom": 1.9, "centre_eV": -6.38, "lower_mark_eV": -8.4, "upper_mark_eV": -0.8}, "Pb 6p": {"electrons_per_atom": 1.3, "centre_eV": null, "lower_mark_eV": null, "upper_mark_eV": -1.8}, "Mn 3d": {"electrons_per_atom": 5.1, "centre_eV": -3.23, "lower_mark_eV": -4.3, "upper_mark_eV": -1.0}, "Cl 3p": {"electrons_per_atom": 5.5, "centre_eV": -2.4, "lower_mark_eV": -4.2, "upper_mark_eV": -0.9}}, "states_at_the_fermi_level_per_eV_per_atom": 0.35, "mean_states_per_eV_per_atom_in_ranges_from_the_fermi_level": {"−1.5 to 0 eV": 0.83, "−0.3 to 0 eV": 0.38, "0 to 0.3 eV": 0.28, "0 to 1.5 eV": 0.055}, "shares_at_the_fermi_level_percent": {"Cl 3p": 59, "Ag 4d": 23, "Mn 3d": 8, "Pb 6s": 7, "Pb 6p": 1, "the rest": 2}, "states_at_the_fermi_level_per_eV_per_atom_of_its_element": {"Ag 4d": 0.95, "Pb 6s": 0.15, "Pb 6p": 0.026, "Mn 3d": 0.32, "Cl 3p": 0.31}}, "ground_state": {"method": "r²SCAN+U+rVV10", "program": "our DFT code", "energy_above_hull_meV_per_atom": 74, "magnetic_order": "antiferromagnetic"}, "notes_on_the_results": {"notes": ["Part of Pb 6p lies far down, among the s bands, which pull its lower mark down to −14.8 eV, and can pull its centre too, which comes out at −5.26 eV, so neither is given as a value.", "Within 1.5 eV of the Fermi level the density of states, per eV and atom and averaged over about 0.1 eV, is highest (1.95) at −1.40 eV. Within 1.5 eV of the Fermi level it is lowest (0.000) at the upper end of that range.", "The remaining notes are on the crystal's structure and ground state.", "The electrons with a U may settle in several states, and this is the lowest that a search found in this cell.", "The ground state's Fermi level lies about 0.2 eV below a gap of about 3.2 eV, with 2 holes between them for every 24 atoms.", "The crystal comes out as a metal with its U, which suits insulators: a U favours moments, and an order of charges or orbitals that would open a gap can be missed."]}, "run_times": {"this_property": ["Our DFT code, r²SCAN+U+rVV10 single point with density of states (24 atoms, 80 k-points, 8×8×8 k-mesh for the density of states, spin-polarised): 6.8 min on 16 vCPUs (Intel Xeon)."]}}